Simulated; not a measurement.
{"formula": "MgZr2O5", "space_group": "Cmcm", "property": "band gap", "method": {"name": "HSE06, without phonons or spin–orbit coupling, but for the values that name the coupling", "program": "dft"}, "notes": ["Coordinates of k are in the reciprocal axes of the conventional cell."], "values": {"band_gap_eV": 6.04, "gap_type": "indirect", "valence_top_at": "Γ", "conduction_bottom_at": "zone-boundary point k = (0, 1, 0)", "least_direct_gap_eV": 6.17, "least_direct_gap_at": "zone-boundary point k = (0, 1, 0)", "band_gap_with_spin_orbit_eV": 6.04}, "structure": {"cell": {"a": 3.976, "b": 10.375, "c": 10.457}, "sites": [["Mg", "4c", 0, 0.1851, 0.25], ["Zr", "8f", 0, 0.1369, 0.5692], ["O", "4c", 0, 0.769, 0.25], ["O", "8f", 0, 0.0486, 0.1138], ["O", "8f", 0, 0.3049, 0.069]], "relaxed_in": "r²SCAN", "starting_structure": "a calculated one from the Open Quantum Materials Database"}, "ground_state": {"method": "r²SCAN", "program": "dft", "energy_above_hull_meV_per_atom": 54, "band_gap_eV": 4.92, "magnetic_order": "none"}, "notes_on_the_results": {"notes": ["Spin–orbit coupling doesn't change the gap in r²SCAN on this structure, and so is taken not to change HSE06's."], "on_the_method": {"known_error": "In our tests on 19 crystals other than halides to which it gave over 6 eV, HSE06 missed the measured gap, mostly an edge of absorption, by 0.65 eV on average, and was usually too narrow."}}, "run_times": {"this_property": ["HSE06 single point with band energies (16 atoms, 24 k-points, bands at 3 k-points): 57 s on 16 vCPUs (AMD EPYC).", "r²SCAN+SOC single point with band energies (16 atoms, 48 k-points, with a search for the band edges): 3.8 min on 16 vCPUs (Intel Xeon).", "Together these used 76 vCPU-minutes.", "Of these, the runs added for a study of the band edges with spin–orbit coupling used 61 vCPU-minutes."]}}